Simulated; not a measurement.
{"formula": "CeFe4Sb12", "space_group": "Im-3", "property": "magnetic moments under pressure", "method": {"name": "r²SCAN, from cells of slightly less and more volume with the shape and atoms relaxed, at 0 K", "program": "dft", "known_error": "In our tests of r²SCAN on three strongly magnetic metals, the net moment's fall with pressure was within 12% of the measured one in two of them, but three times too small in YFe₂, and in 29 crystals whose d ln m/d ln V was 1 or more, another meta-GGA found no magnetic order in half, and typically differed by a factor of two in the rest."}, "notes": ["The values leave out spin–orbit coupling.", "The remaining notes are on the crystal's structure and ground state.", "r²SCAN leaves the 4f electron of trivalent Ce at the Fermi level, which can make an insulator a metal. A partly filled 4f shell has several states in r²SCAN, and a calculation can end in one that is up to 0.1 eV per atom above the lowest. r²SCAN puts the magnetic metals Cr, Fe and Co too low in energy beside many of their compounds, so one that has been made can seem unstable, most of all where that element is among its competing phases.", "r²SCAN can give a metal moments that are too large, or that the real one lacks, and can choose the wrong order."], "caution": "Some of these results are doubtful; see the notes after them.", "structure": {"cell": {"a": 9.136}, "sites": [["Ce", "2a", 0, 0, 0], ["Fe", "8c", 0.25, 0.25, 0.25], ["Sb", "24g", 0, 0.1617, 0.3356]], "relaxed_in": "r²SCAN", "starting_structure": "a calculated one from the Materials Project"}, "values": {"log_moment_slope_with_log_volume": null, "hydrostatic_bulk_modulus_GPa": 82.8}, "ground_state": {"method": "r²SCAN", "program": "dft", "energy_above_hull_meV_per_atom": 47, "magnetic_order": "ferrimagnetic"}, "notes_on_the_results": {"notes": ["With 2% less and more volume (steps of 0.02 in ln V), and the shape and atoms relaxed, in the same magnetic order, the pressure changes by +1.81 and −1.50 GPa, which is a bulk modulus of 82.8 GPa.", "The integral of the spin density's size, which is 0.26 μB per atom, changes by −4.40% when squeezed and by +19.53% when stretched. Those make no single slope, as where the spin state changes. The squeezed side alone gives a d ln m/d ln V of 2.20 and the stretched side 9.77, and neither counts as a result.", "Its elastic constants didn't settle whether the structure is mechanically stable, and these results are for it with its symmetry kept.", "The remaining notes are on the crystal's structure and ground state.", "In its magnetic order, a distortion shifts atoms by up to 0.02 Å, which is averaged out in the structure that is given."]}, "run_times": {"this_property": ["r²SCAN relaxation in a fixed cell, 4 runs (17 atoms, 256 k-points, spin-polarised): from 12 min (3 steps) to 19 min (5 steps) on 16 vCPUs (AMD EPYC), summing to 67 min.", "r²SCAN relaxation in a fixed cell, 3 runs (17 atoms, 256 k-points, spin-polarised): from 22 min (3 steps) to 33 min (5 steps) on 32 vCPUs (AMD EPYC), summing to 79 min.", "r²SCAN relaxation in a fixed cell, with its SCF unconverged, 3 runs (17 atoms, 256 k-points, spin-polarised): 6.2 to 7.2 min each on 16 vCPUs (AMD EPYC), summing to 20 min.", "Together these used 65 vCPU-hours."]}}